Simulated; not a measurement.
{"formula": "K2Li2NpSe4", "space_group": "C2/m", "property": "band gap", "method": {"name": "HSE06, without phonons or spin–orbit coupling", "program": "dft", "known_error": "We have no test on such magnets, and in our tests on four magnetic dioxides of actinides HSE06 missed the measured gap by 0.3 eV on average."}, "notes": ["Whether the gap is direct is judged in the zone of the magnetic cell, which is twice as large as the crystal's primitive cell and folds its bands.", "Spin–orbit coupling, which is left out, splits a partly filled f shell, and may change this gap markedly.", "The remaining notes are on the crystal's structure and ground state.", "A partly filled 5f shell has several states in r²SCAN, and a calculation can end in one that is up to 0.1 eV per atom above the lowest, with another gap and another ranking of the magnetic orders.", "The ground state's moments on neptunium are the spins alone, without the orbital moments that spin–orbit coupling brings. The real moments on neptunium, and their order, may be quite different, or they may vanish.", "r²SCAN puts the filled 5f levels of neptunium too high and the empty ones too low, so the real gap may be much wider than r²SCAN's.", "r²SCAN+rVV10 can choose the wrong magnetic order, or give one to a crystal that really has none."], "structure": {"cell": {"a": 15.249, "b": 4.211, "c": 7.707, "beta": 110.53}, "sites": [["K", "4i", 0.1377, 0, 0.5623], ["Li", "4i", 0.317, 0, 0.0108], ["Np", "2a", 0, 0, 0], ["Se", "4i", 0.1965, 0, 0.1776], ["Se", "4i", 0.4836, 0, 0.2378]], "relaxed_in": "r²SCAN+rVV10", "starting_structure": "a calculated one from the Alexandria database"}, "values": {"band_gap_eV": 2.3, "gap_type": "indirect", "least_direct_gap_eV": 2.33, "band_gap_with_spin_orbit_eV": null}, "ground_state": {"method": "r²SCAN+rVV10", "program": "dft", "energy_above_hull_meV_per_atom": 0, "band_gap_eV": 1.23, "band_gap_with_spin_orbit_eV": 1.05, "magnetic_order": "antiferromagnetic"}, "notes_on_the_results": {"notes": ["HSE06 with spin–orbit coupling isn't set up here for magnets. The change that the coupling makes in r²SCAN+rVV10 would leave a gap of 2.12 eV, but what it does to this partly filled shell there needn't hold in HSE06."]}, "run_times": {"this_property": ["HSE06 single point with band energies, 2 runs (18 atoms, 3×3×3 k-mesh, bands at 8 k-points, spin-polarised): 13 to 19 min each on 32 vCPUs (Intel Xeon).", "PBEsol+U single point, 2 runs (18 atoms, 8 k-points, spin-polarised): 11 s to 2.6 min each on 4 vCPUs (AMD EPYC).", "PBEsol+U search for the lowest filling of the orbitals (18 atoms, 8 k-points, spin-polarised, light settings): 2.2 min on 4 vCPUs (AMD EPYC).", "Together these used 17 vCPU-hours."]}}